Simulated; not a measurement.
{"material": "Cu₃Au(111) on MoB₂(10−14) (rhombohedral MoB₂ structure)", "family": "metal films on borides", "design": {"metal": "Cu3Au(111)", "substrate": "MoB2(10-14)"}, "interface": "Cu₃Au(111) on MoB₂(10−14) (rhombohedral MoB₂ structure)", "metal_structure": "L1₂", "model": "A clean film on a clean face, at 0 K. It is strained to a common cell with at least six of its atoms to a layer, and never to a smaller one or a multiple of that, even where the two lattices match, so it usually meets the face at many different sites. The work of adhesion is the work to part them, or twice the metal's surface energy if that is less. The contact angle follows from it by the Young–Dupré equation.", "method": "r²SCAN+rVV10 with PAW at 450 eV, in the DFT code. The learned potential PET-MAD searched for the face's reconstruction and the film's placing, and DFT relaxed the lowest that it found, with the ceramic's lower half held and the film's outer layers rigid. There is no dipole correction. Each material's crystal and surface energy, and an insulator's band edges, were calculated once beforehand, and aren't among this design's timed runs.", "check_against_measurements": {"summary": "The work of adhesion was compared with published wetting, mostly read at second hand (Samsonov 1973, Passerone 2006 and 2007, and others). Nearly all is of liquid drops, whose works were divided by 0.78, the median ratio of the liquids' measured tensions to the calculated surface energies. On 18 pairs, changes were 1.21 J/m² off, against 1.36 for predicting none. All 18 were calculated to wet fully, though 13 were measured at over 90°, perhaps on oxidised faces. Each value is then twice the metal's surface energy, whatever the substrate. With one disputed pair, Cu on TiB₂, the method is no better than predicting no change. The height is unchecked. Those pairs are all on TiB₂, ZrB₂ and HfB₂, so the other borides are unchecked, as are films of Sb, Bi and compounds.", "properties": {"work of adhesion": {"bar": "missed, with an error in a change of 1.21 J/m² where at most 0.45 was allowed, and 55% of signs right where 80% were needed", "least_change_taken_as_resolved": "1.3 J/m²"}}}, "warnings": ["The film is perfectly ordered, and none of its elements is let gather at a face. Its contact angle is only formal."], "work_of_adhesion_J_per_m2": 2.88, "work_to_part_J_per_m2": 2.88, "work_to_part_before_sides_relax_J_per_m2": 3.47, "work_to_part_by_PET_MAD_J_per_m2": 2.24, "given_back_as_sides_relax_J_per_m2": {"film": 0.4, "ceramic": 0.19}, "contact_angle_degrees": 40, "metal_surface_energy_J_per_m2": 1.63, "ceramic_surface_energy_mean_of_both_faces_J_per_m2": 2.72, "first_layer_above_highest_ceramic_atom_angstrom": 1.9, "first_layer_to_nearest_ceramic_atom": {"Au–B": {"least_angstrom": 2.26, "mean_angstrom": 2.52, "film_atoms": 6, "film_atoms_near_the_least": 4, "near_means_within_angstrom": 0.35}, "Au–Mo": {"least_angstrom": 2.76, "mean_angstrom": 2.86, "film_atoms": 6, "film_atoms_near_the_least": 6, "near_means_within_angstrom": 0.35}, "Cu–B": {"least_angstrom": 2.1, "mean_angstrom": 2.41, "film_atoms": 18, "film_atoms_near_the_least": 12, "near_means_within_angstrom": 0.35}, "Cu–Mo": {"least_angstrom": 2.52, "mean_angstrom": 2.83, "film_atoms": 18, "film_atoms_near_the_least": 9, "near_means_within_angstrom": 0.35}}, "in_the_top_angstrom_of_a_cell_of_the_bare_face": "4 B and 2 Mo", "area_angstrom2": 140.3, "film_principal_strains": [-0.008, -0.0143], "angle_as_laid_between_film_shortest_in_plane_bond_and_face_shortest_repeat_degrees": 29.8, "k_mesh": [3, 2, 1], "crystals": ["MoB₂ is indexed in R-3m, with a = 3.010 Å, c = 20.848 Å, as DFT relaxed it. It started from the Materials Project's entry mp-2331, which PET-MAD relaxed first.", "Cu₃Au is indexed in Pm-3m, with a = 3.716 Å, as DFT relaxed it. It started from the Crystallography Open Database's entry 9013496, which PET-MAD relaxed first."], "structure_relaxed_by_PET_MAD": {"cell_angstrom": [[-3.261, 8.419, 0.0], [-14.491, -5.613, 0.0], [0.0, 0.0, 27.445]], "elements": ["B", "B", "B", "B", "B", "B", "Mo", "Mo", "Mo", "Mo", "Mo", "Mo", "B", "B", "B", "B", "B", "B", "B", "B", "B", "B", "B", "B", "Mo", "Mo", "Mo", "Mo", "Mo", "Mo", "B", "B", "B", "B", "B", "B", "B", "B", "B", "B", "B", "B", "Mo", "Mo", "Mo", "Mo", "Mo", "Mo", "B", "B", "B", "B", "B", "B", "B", "B", "B", "B", "B", "B", "Mo", "Mo", "Mo", "Mo", "Mo", "Mo", "B", "B", "B", "B", "B", "B", "B", "B", "B", "B", "B", "B", "Mo", "Mo", "Mo", "Mo", "Mo", "Mo", "B", "B", "B", "B", "B", "B", "B", "B", "B", "B", "B", "B", "Mo", "Mo", "Mo", "Mo", "Mo", "Mo", "B", "B", "B", "B", "B", "B", "B", "B", "B", "B", "B", "B", "Mo", "Mo", "Mo", "Mo", "Mo", "Mo", "B", "B", "B", "B", "B", "B", "B", "B", "B", "B", "B", "B", "Mo", "Mo", "Mo", "Mo", "Mo", "Mo", "B", "B", "B", "B", "B", "B", "Cu", "Cu", "Cu", "Cu", "Cu", "Cu", "Cu", "Cu", "Cu", "Cu", "Cu", "Cu", "Cu", "Cu", "Cu", "Cu", "Cu", "Cu", "Au", "Au", "Au", "Au", "Au", "Au", "Cu", "Cu", "Cu", "Cu", "Cu", "Cu", "Cu", "Cu", "Cu", "Cu", "Cu", "Cu", "Cu", "Cu", "Cu", "Cu", "Cu", "Cu", "Au", "Au", "Au", "Au", "Au", "Au", "Cu", "Cu", "Cu", "Cu", "Cu", "Cu", "Cu", "Cu", "Cu", "Cu", "Cu", "Cu", "Cu", "Cu", "Cu", "Cu", "Cu", "Cu", "Au", "Au", "Au", "Au", "Au", "Au", "Cu", "Cu", "Cu", "Cu", "Cu", "Cu", "Cu", "Cu", "Cu", "Cu", "Cu", "Cu", "Cu", "Cu", "Cu", "Cu", "Cu", "Cu", "Au", "Au", "Au", "Au", "Au", "Au"], "positions_angstrom": [[-1.745, -0.674, 5.642], [-8.99, -3.481, 5.642], [-2.832, 2.132, 5.642], [-10.077, -0.674, 5.642], [-3.919, 4.938, 5.642], [-11.164, 2.132, 5.642], [-0.716, 1.337, 5.605], [-7.961, -1.469, 5.605], [-1.803, 4.144, 5.605], [-9.048, 1.337, 5.605], [-2.89, 6.95, 5.605], [-10.135, 4.144, 5.605], [-5.812, -2.251, 5.5], [-13.057, -5.057, 5.5], [-6.899, 0.556, 5.5], [-14.144, -2.251, 5.5], [-7.986, 3.362, 5.5], [-15.232, 0.556, 5.5], [-5.867, -0.658, 6.03], [-13.113, -3.465, 6.03], [-6.954, 2.148, 6.03], [-14.2, -0.658, 6.03], [-8.041, 4.954, 6.03], [-15.287, 2.148, 6.03], [-3.77, -1.46, 6.47], [-11.016, -4.266, 6.47], [-4.857, 1.346, 6.47], [-12.102, -1.46, 6.47], [-5.944, 4.153, 6.47], [-13.19, 1.346, 6.47], [-2.668, 0.582, 6.341], [-9.914, -2.225, 6.341], [-3.755, 3.388, 6.341], [-11.001, 0.582, 6.341], [-4.842, 6.194, 6.341], [-12.088, 3.388, 6.341], [-1.351, 1.091, 7.714], [-8.596, -1.716, 7.714], [-2.438, 3.897, 7.714], [-9.683, 1.091, 7.714], [-3.525, 6.704, 7.714], [-10.77, 3.897, 7.714], [-6.382, -2.472, 7.805], [-13.627, -5.278, 7.805], [-7.469, 0.335, 7.805], [-14.714, -2.472, 7.805], [-8.556, 3.141, 7.805], [-15.802, 0.335, 7.805], [-5.271, -0.428, 7.842], [-12.516, -3.234, 7.842], [-6.358, 2.379, 7.842], [-13.604, -0.428, 7.842], [-7.445, 5.185, 7.842], [-14.691, 2.379, 7.842], [-4.368, -1.692, 8.647], [-11.613, -4.498, 8.647], [-5.455, 1.115, 8.647], [-12.7, -1.692, 8.647], [-6.542, 3.921, 8.647], [-13.787, 1.115, 8.647], [-3.214, 0.369, 8.709], [-10.46, -2.438, 8.709], [-4.302, 3.175, 8.709], [-11.547, 0.369, 8.709], [-5.389, 5.982, 8.709], [-12.634, 3.175, 8.709], [-0.985, -0.382, 8.776], [-8.23, -3.188, 8.776], [-2.072, 2.425, 8.776], [-9.317, -0.382, 8.776], [-3.159, 5.231, 8.776], [-10.404, 2.425, 8.776], [-6.955, -2.702, 10.057], [-14.199, -5.507, 10.056], [-8.044, 0.112, 10.042], [-15.289, -2.695, 10.043], [-9.134, 2.922, 10.058], [-16.377, 0.116, 10.058], [-5.814, -0.638, 10.133], [-13.058, -3.446, 10.134], [-6.901, 2.17, 10.136], [-14.146, -0.638, 10.135], [-7.991, 4.971, 10.147], [-15.236, 2.167, 10.147], [-3.58, -1.386, 10.198], [-10.826, -4.192, 10.201], [-4.672, 1.419, 10.204], [-11.916, -1.391, 10.204], [-5.752, 4.221, 10.201], [-12.999, 1.415, 10.203], [-3.796, 0.15, 11.004], [-11.039, -2.661, 11.01], [-4.88, 2.945, 11.014], [-12.125, 0.137, 11.01], [-5.963, 5.755, 10.999], [-13.21, 2.951, 11.002], [-1.559, -0.603, 11.052], [-8.804, -3.411, 11.057], [-2.647, 2.202, 11.042], [-9.892, -0.603, 11.044], [-3.733, 5.009, 11.058], [-10.979, 2.2, 11.058], [-7.686, -1.366, 11.094], [-14.929, -4.175, 11.095], [-8.775, 1.448, 11.099], [-16.019, -1.36, 11.1], [-9.863, 4.245, 11.137], [-17.108, 1.443, 11.132], [-6.404, -0.88, 12.388], [-13.652, -3.691, 12.396], [-7.5, 1.948, 12.398], [-14.737, -0.858, 12.402], [-8.598, 4.729, 12.443], [-15.845, 1.937, 12.443], [-4.206, -1.64, 12.416], [-11.45, -4.446, 12.434], [-5.298, 1.169, 12.481], [-12.543, -1.641, 12.469], [-6.384, 3.989, 12.437], [-13.629, 1.183, 12.435], [-3.109, 0.42, 12.622], [-10.35, -2.396, 12.636], [-4.191, 3.212, 12.639], [-11.441, 0.392, 12.636], [-5.254, 6.031, 12.606], [-12.501, 3.224, 12.61], [-2.204, -0.834, 13.36], [-9.427, -3.642, 13.38], [-3.262, 1.966, 13.393], [-10.507, -0.854, 13.396], [-4.346, 4.757, 13.386], [-11.611, 1.934, 13.366], [-1.072, 1.226, 13.245], [-8.321, -1.595, 13.236], [-2.151, 3.987, 13.237], [-9.383, 1.168, 13.246], [-3.252, 6.816, 13.305], [-10.5, 4.0, 13.314], [-6.131, -2.339, 13.347], [-13.386, -5.149, 13.382], [-7.233, 0.422, 13.244], [-14.471, -2.384, 13.25], [-8.288, 3.202, 13.38], [-15.528, 0.409, 13.353], [-21.276, 9.426, 15.85], [-31.6, 0.701, 15.241], [-25.868, 7.754, 14.683], [-21.916, 4.409, 15.318], [-30.775, 5.851, 14.702], [-26.838, 2.45, 15.459], [-23.515, 8.646, 14.696], [-19.455, 5.347, 15.457], [-28.002, 6.828, 15.867], [-24.326, 3.508, 15.241], [-33.114, 4.932, 14.698], [-29.203, 1.691, 15.28], [-21.526, 7.068, 15.422], [-17.383, 3.58, 15.417], [-26.283, 5.218, 15.414], [-22.294, 1.939, 15.073], [-31.185, 3.408, 15.349], [-26.985, -0.161, 15.41], [-19.866, 2.707, 15.558], [-19.081, 8.084, 15.542], [-24.584, 0.912, 15.552], [-23.914, 6.114, 15.339], [-29.525, -0.915, 15.286], [-28.768, 4.367, 15.548], [-18.911, 3.992, 17.621], [-32.602, 3.518, 17.668], [-23.726, 2.166, 17.617], [-22.986, 7.312, 17.544], [-28.583, 0.237, 17.516], [-27.815, 5.321, 17.768], [-21.382, 3.061, 17.609], [-20.489, 8.153, 17.758], [-26.186, 1.173, 17.611], [-25.416, 6.373, 17.558], [-30.984, -0.696, 17.537], [-30.245, 4.431, 17.643], [-19.392, 1.463, 17.787], [-18.526, 6.537, 17.595], [-24.125, -0.336, 17.805], [-23.386, 4.716, 17.524], [-28.958, -2.357, 17.422], [-28.212, 2.806, 17.608], [-20.98, 5.624, 17.588], [-16.842, 2.357, 17.646], [-25.771, 3.759, 17.563], [-21.734, 0.489, 17.259], [-30.616, 1.859, 17.508], [-26.594, -1.429, 17.631], [-20.798, 1.658, 19.8], [-20.014, 6.803, 19.8], [-25.628, -0.213, 19.8], [-24.844, 4.932, 19.8], [-30.458, -2.084, 19.8], [-29.674, 3.062, 19.8], [-18.383, 2.594, 19.8], [-32.089, 2.126, 19.8], [-23.213, 0.723, 19.8], [-22.429, 5.868, 19.8], [-28.043, -1.148, 19.8], [-27.259, 3.997, 19.8], [-20.406, 4.231, 19.8], [-19.621, 9.376, 19.8], [-25.236, 2.36, 19.8], [-24.451, 7.505, 19.8], [-30.066, 0.489, 19.8], [-29.282, 5.634, 19.8], [-22.036, 8.44, 19.8], [-17.991, 5.166, 19.8], [-26.866, 6.57, 19.8], [-22.821, 3.295, 19.8], [-31.697, 4.699, 19.8], [-27.651, 1.424, 19.8], [-21.1, 9.61, 21.945], [-31.546, 0.723, 21.945], [-25.931, 7.739, 21.945], [-21.885, 4.465, 21.945], [-30.761, 5.868, 21.945], [-26.715, 2.594, 21.945], [-23.516, 8.674, 21.945], [-19.47, 5.4, 21.945], [-28.346, 6.804, 21.945], [-24.3, 3.529, 21.945], [-33.176, 4.932, 21.945], [-29.13, 1.658, 21.945], [-21.493, 7.037, 21.945], [-17.447, 3.763, 21.945], [-26.323, 5.166, 21.945], [-22.277, 1.892, 21.945], [-31.153, 3.295, 21.945], [-27.108, 0.021, 21.945], [-19.862, 2.828, 21.945], [-19.078, 7.973, 21.945], [-24.692, 0.957, 21.945], [-23.908, 6.102, 21.945], [-29.523, -0.914, 21.945], [-28.738, 4.231, 21.945]]}, "structure_relaxed_by_DFT": {"cell_angstrom": [[-3.261, 8.419, 0.0], [-14.491, -5.613, 0.0], [0.0, 0.0, 27.445]], "elements": ["B", "B", "B", "B", "B", "B", "Mo", "Mo", "Mo", "Mo", "Mo", "Mo", "B", "B", "B", "B", "B", "B", "B", "B", "B", "B", "B", "B", "Mo", "Mo", "Mo", "Mo", "Mo", "Mo", "B", "B", "B", "B", "B", "B", "B", "B", "B", "B", "B", "B", "Mo", "Mo", "Mo", "Mo", "Mo", "Mo", "B", "B", "B", "B", "B", "B", "B", "B", "B", "B", "B", "B", "Mo", "Mo", "Mo", "Mo", "Mo", "Mo", "B", "B", "B", "B", "B", "B", "B", "B", "B", "B", "B", "B", "Mo", "Mo", "Mo", "Mo", "Mo", "Mo", "B", "B", "B", "B", "B", "B", "B", "B", "B", "B", "B", "B", "Mo", "Mo", "Mo", "Mo", "Mo", "Mo", "B", "B", "B", "B", "B", "B", "B", "B", "B", "B", "B", "B", "Mo", "Mo", "Mo", "Mo", "Mo", "Mo", "B", "B", "B", "B", "B", "B", "B", "B", "B", "B", "B", "B", "Mo", "Mo", "Mo", "Mo", "Mo", "Mo", "B", "B", "B", "B", "B", "B", "Cu", "Cu", "Cu", "Cu", "Cu", "Cu", "Cu", "Cu", "Cu", "Cu", "Cu", "Cu", "Cu", "Cu", "Cu", "Cu", "Cu", "Cu", "Au", "Au", "Au", "Au", "Au", "Au", "Cu", "Cu", "Cu", "Cu", "Cu", "Cu", "Cu", "Cu", "Cu", "Cu", "Cu", "Cu", "Cu", "Cu", "Cu", "Cu", "Cu", "Cu", "Au", "Au", "Au", "Au", "Au", "Au", "Cu", "Cu", "Cu", "Cu", "Cu", "Cu", "Cu", "Cu", "Cu", "Cu", "Cu", "Cu", "Cu", "Cu", "Cu", "Cu", "Cu", "Cu", "Au", "Au", "Au", "Au", "Au", "Au", "Cu", "Cu", "Cu", "Cu", "Cu", "Cu", "Cu", "Cu", "Cu", "Cu", "Cu", "Cu", "Cu", "Cu", "Cu", "Cu", "Cu", "Cu", "Au", "Au", "Au", "Au", "Au", "Au"], "positions_angstrom": [[-1.745, -0.674, 5.642], [-8.99, -3.481, 5.642], [-2.832, 2.132, 5.642], [-10.077, -0.674, 5.642], [-3.919, 4.938, 5.642], [-11.164, 2.132, 5.642], [-0.716, 1.337, 5.605], [-7.961, -1.469, 5.605], [-1.803, 4.144, 5.605], [-9.048, 1.337, 5.605], [-2.89, 6.95, 5.605], [-10.135, 4.144, 5.605], [-5.812, -2.251, 5.5], [-13.057, -5.057, 5.5], [-6.899, 0.556, 5.5], [-14.144, -2.251, 5.5], [-7.986, 3.362, 5.5], [-15.232, 0.556, 5.5], [-5.867, -0.658, 6.03], [-13.113, -3.465, 6.03], [-6.954, 2.148, 6.03], [-14.2, -0.658, 6.03], [-8.041, 4.954, 6.03], [-15.287, 2.148, 6.03], [-3.77, -1.46, 6.47], [-11.016, -4.266, 6.47], [-4.857, 1.346, 6.47], [-12.102, -1.46, 6.47], [-5.944, 4.153, 6.47], [-13.19, 1.346, 6.47], [-2.668, 0.582, 6.341], [-9.914, -2.225, 6.341], [-3.755, 3.388, 6.341], [-11.001, 0.582, 6.341], [-4.842, 6.194, 6.341], [-12.088, 3.388, 6.341], [-1.351, 1.091, 7.714], [-8.596, -1.716, 7.714], [-2.438, 3.897, 7.714], [-9.683, 1.091, 7.714], [-3.525, 6.704, 7.714], [-10.77, 3.897, 7.714], [-6.382, -2.472, 7.805], [-13.627, -5.278, 7.805], [-7.469, 0.335, 7.805], [-14.714, -2.472, 7.805], [-8.556, 3.141, 7.805], [-15.802, 0.335, 7.805], [-5.271, -0.428, 7.842], [-12.516, -3.234, 7.842], [-6.358, 2.379, 7.842], [-13.604, -0.428, 7.842], [-7.445, 5.185, 7.842], [-14.691, 2.379, 7.842], [-4.368, -1.692, 8.647], [-11.613, -4.498, 8.647], [-5.455, 1.115, 8.647], [-12.7, -1.692, 8.647], [-6.542, 3.921, 8.647], [-13.787, 1.115, 8.647], [-3.214, 0.369, 8.709], [-10.46, -2.438, 8.709], [-4.302, 3.175, 8.709], [-11.547, 0.369, 8.709], [-5.389, 5.982, 8.709], [-12.634, 3.175, 8.709], [-0.985, -0.382, 8.776], [-8.23, -3.188, 8.776], [-2.072, 2.425, 8.776], [-9.317, -0.382, 8.776], [-3.159, 5.231, 8.776], [-10.404, 2.425, 8.776], [-6.981, -2.713, 10.042], [-14.225, -5.517, 10.041], [-8.07, 0.103, 10.029], [-15.314, -2.706, 10.03], [-9.159, 2.912, 10.045], [-16.404, 0.105, 10.044], [-5.823, -0.645, 10.124], [-13.066, -3.451, 10.126], [-6.909, 2.167, 10.129], [-14.155, -0.639, 10.129], [-8.003, 4.965, 10.139], [-15.248, 2.162, 10.14], [-3.6, -1.396, 10.186], [-10.847, -4.202, 10.19], [-4.696, 1.409, 10.193], [-11.941, -1.398, 10.194], [-5.775, 4.214, 10.192], [-13.02, 1.409, 10.193], [-3.8, 0.146, 10.979], [-11.045, -2.661, 10.984], [-4.884, 2.943, 10.99], [-12.131, 0.137, 10.989], [-5.969, 5.75, 10.981], [-13.218, 2.949, 10.984], [-1.574, -0.614, 11.03], [-8.82, -3.42, 11.036], [-2.668, 2.191, 11.011], [-9.914, -0.61, 11.016], [-3.75, 5.003, 11.037], [-10.994, 2.196, 11.036], [-7.692, -1.366, 11.074], [-14.933, -4.175, 11.078], [-8.776, 1.444, 11.082], [-16.023, -1.366, 11.082], [-9.867, 4.243, 11.122], [-17.113, 1.44, 11.115], [-6.421, -0.882, 12.368], [-13.669, -3.689, 12.382], [-7.511, 1.938, 12.389], [-14.752, -0.87, 12.389], [-8.61, 4.727, 12.421], [-15.854, 1.933, 12.418], [-4.206, -1.637, 12.393], [-11.455, -4.433, 12.41], [-5.289, 1.171, 12.439], [-12.536, -1.636, 12.432], [-6.379, 3.98, 12.417], [-13.628, 1.179, 12.418], [-3.113, 0.415, 12.599], [-10.356, -2.398, 12.612], [-4.2, 3.212, 12.625], [-11.444, 0.395, 12.615], [-5.256, 6.032, 12.595], [-12.503, 3.226, 12.594], [-2.211, -0.832, 13.355], [-9.434, -3.639, 13.368], [-3.262, 1.964, 13.357], [-10.506, -0.852, 13.368], [-4.351, 4.756, 13.376], [-11.618, 1.932, 13.36], [-1.082, 1.224, 13.218], [-8.326, -1.596, 13.209], [-2.157, 3.982, 13.212], [-9.388, 1.163, 13.225], [-3.249, 6.812, 13.31], [-10.499, 4.0, 13.317], [-6.155, -2.345, 13.3], [-13.414, -5.158, 13.324], [-7.244, 0.416, 13.237], [-14.488, -2.389, 13.247], [-8.317, 3.198, 13.326], [-15.555, 0.399, 13.303], [-21.243, 9.473, 15.819], [-31.588, 0.69, 15.226], [-25.868, 7.754, 14.657], [-21.923, 4.435, 15.288], [-30.802, 5.848, 14.696], [-26.82, 2.472, 15.427], [-23.53, 8.655, 14.705], [-19.441, 5.358, 15.423], [-28.005, 6.85, 15.838], [-24.332, 3.535, 15.22], [-33.129, 4.942, 14.672], [-29.194, 1.678, 15.246], [-21.52, 7.116, 15.399], [-17.378, 3.582, 15.382], [-26.288, 5.248, 15.381], [-22.288, 1.96, 14.986], [-31.174, 3.4, 15.283], [-26.961, -0.168, 15.376], [-19.861, 2.714, 15.523], [-19.071, 8.098, 15.498], [-24.566, 0.922, 15.509], [-23.913, 6.152, 15.325], [-29.505, -0.937, 15.267], [-28.77, 4.387, 15.508], [-18.9, 4.007, 17.569], [-32.595, 3.542, 17.606], [-23.726, 2.178, 17.574], [-22.984, 7.326, 17.521], [-28.57, 0.262, 17.461], [-27.809, 5.343, 17.713], [-21.368, 3.08, 17.562], [-20.488, 8.177, 17.702], [-26.174, 1.186, 17.562], [-25.406, 6.39, 17.529], [-30.976, -0.677, 17.497], [-30.24, 4.45, 17.591], [-19.383, 1.472, 17.729], [-18.523, 6.565, 17.543], [-24.111, -0.324, 17.749], [-23.384, 4.743, 17.494], [-28.958, -2.314, 17.444], [-28.21, 2.825, 17.548], [-20.977, 5.647, 17.526], [-16.832, 2.375, 17.608], [-25.768, 3.783, 17.51], [-21.728, 0.513, 17.178], [-30.613, 1.882, 17.461], [-26.585, -1.417, 17.588], [-20.794, 1.674, 19.73], [-20.01, 6.819, 19.73], [-25.624, -0.197, 19.73], [-24.84, 4.948, 19.73], [-30.454, -2.068, 19.73], [-29.67, 3.077, 19.73], [-18.379, 2.61, 19.73], [-32.085, 2.142, 19.73], [-23.209, 0.739, 19.73], [-22.425, 5.884, 19.73], [-28.039, -1.132, 19.73], [-27.255, 4.013, 19.73], [-20.402, 4.247, 19.73], [-19.617, 9.392, 19.73], [-25.232, 2.376, 19.73], [-24.447, 7.521, 19.73], [-30.062, 0.505, 19.73], [-29.278, 5.65, 19.73], [-22.032, 8.456, 19.73], [-17.987, 5.182, 19.73], [-26.862, 6.586, 19.73], [-22.817, 3.311, 19.73], [-31.693, 4.714, 19.73], [-27.647, 1.44, 19.73], [-21.096, 9.626, 21.875], [-31.542, 0.739, 21.875], [-25.927, 7.755, 21.875], [-21.881, 4.481, 21.875], [-30.757, 5.884, 21.875], [-26.711, 2.61, 21.875], [-23.512, 8.69, 21.875], [-19.466, 5.416, 21.875], [-28.342, 6.819, 21.875], [-24.296, 3.545, 21.875], [-33.172, 4.948, 21.875], [-29.126, 1.674, 21.875], [-21.489, 7.053, 21.875], [-17.443, 3.779, 21.875], [-26.319, 5.182, 21.875], [-22.273, 1.908, 21.875], [-31.149, 3.311, 21.875], [-27.104, 0.037, 21.875], [-19.858, 2.844, 21.875], [-19.074, 7.989, 21.875], [-24.688, 0.973, 21.875], [-23.904, 6.118, 21.875], [-29.519, -0.898, 21.875], [-28.734, 4.247, 21.875]]}, "run_times": ["search of a film's placings with PET-MAD (240 atoms): 242 s on 16 vCPUs (Intel Xeon).", "r²SCAN+rVV10 relaxation of a slab, 5 runs (96 to 240 atoms): 144 to 2,858 s each on 16 vCPUs (AMD EPYC, Intel Xeon)."]}